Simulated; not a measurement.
{"formula": "MoNi4Pd3", "space_group": "I4/mmm", "property": "relaxed structure and formation energy", "method": {"name": "r²SCAN", "program": "dft", "known_error": "On alloys and other crystals with few anions or none in our tests, it missed measured formation enthalpies by 0.05 eV per atom and volumes by 1.5% on average. Its competing phases and elements may have used any of our builds. Put on one zero, their energies agreed within 0.13 meV per atom in nine of ten, but about one magnetic run in fifty ended in another state."}, "notes": ["A learned potential took the relaxation's first steps, and DFT finished it. No distortion of lower symmetry was looked for, except any that an order of spins or orbitals brings, so the crystal may be unstable against one.", "The hull is built from a list of measured and predicted phases of these elements, in the same method. Most of those were relaxed by a learned potential and then loosely by DFT, which in a few left the potential's cell as it was.", "In our tests the cohesive energies of 22 transition metals missed by 0.4 eV per atom on average, and a compound carries its elements' errors in proportion.", "The states at the Fermi level are averaged over about 0.1 eV.", "A label such as Pd1 counts that element's sites, in the structure's order.", "The formation energy is relative to bcc Mo, ferromagnetic fcc Ni and fcc Pd (ferromagnetic in r²SCAN, unlike the real metal; the moments lower that metal by about 10 meV per Pd atom).", "Our list of phases has no other structure of this formula, so none was compared."], "values": {"formation_energy_eV_per_atom": 0.041, "energy_above_hull_meV_per_atom": 97, "cohesive_energy_eV_per_atom": 4.53, "band_gap_eV": 0.0, "states_at_fermi_level_per_eV_per_atom": 0.75, "unenhanced_sommerfeld_coefficient_mJ_per_K2_per_mol_of_atoms": 1.78, "density_g_per_cm3": 10.6, "volume_Å3_per_atom": 12.73, "magnetic_order": "none", "dimensions_of_bonding": 3, "is_polar": false, "nearest_neighbours_Å": {"Mo–Ni": 2.55, "Ni–Pd": 2.55}, "neighbours": {"Mo": "8 Ni at 2.55 Å and 4 Pd at 2.69 Å [cuboctahedron]", "Ni": "2 Mo at 2.55 Å, 6 Pd (2 at 2.55, 2 at 2.62 and 2 at 2.65 Å) and 4 Ni at 2.69 Å [cuboctahedron]", "Pd1": "8 Ni at 2.55 Å and 4 Mo at 2.69 Å [cuboctahedron]", "Pd2": "8 Ni (4 at 2.62 and 4 at 2.65 Å) and 4 Pd at 2.69 Å [cuboctahedron]"}, "shortest_distances_of_other_pairs_Å": {"Mo–Mo": 3.81}, "lowest_mixture_of_other_formulas": [{"formula": "MoPd8", "space_group": "I4/mmm", "share_of_atoms": 0.422, "formation_energy_eV_per_atom": -0.092, "structure_is_from": "Alexandria"}, {"formula": "MoNi3", "space_group": "Pmmn", "share_of_atoms": 0.312, "formation_energy_eV_per_atom": -0.054, "structure_is_from": "the Materials Project"}, {"formula": "Ni", "share_of_atoms": 0.266}], "energy_above_that_mixture_meV_per_atom": 97}, "structure": {"cell": {"a": 3.807, "c": 14.049}, "sites": [["Mo", "2a", 0, 0, 0], ["Ni", "8g", 0, 0.5, 0.1206], ["Pd", "2b", 0, 0, 0.5], ["Pd", "4e", 0, 0, 0.2516]], "relaxed_in": "r²SCAN", "before_relaxation": {"source": "a calculated one from the Alexandria database", "space_group": "I4/mmm", "cell": {"a": 3.842, "c": 14.294}, "sites": [["Mo", "2a", 0, 0, 0], ["Ni", "8g", 0, 0.5, 0.1207], ["Pd", "2b", 0, 0, 0.5], ["Pd", "4e", 0, 0, 0.2516]]}}, "notes_on_the_results": {"notes": ["No lower state came from starting with parallel or opposed spins."]}, "run_times": {"relaxation_and_ground_state": ["The learned potential PET-OMat, first guess at the structure, which DFT may not use (8 atoms): 8 s on 4 vCPUs (AMD EPYC).", "r²SCAN single point, 16 runs: from 7 s (8 atoms, 400 k-points, light settings) to 32 s (8 atoms, 400 k-points, spin-polarised, light settings) on 4 vCPUs, summing to 4.5 min.", "r²SCAN single point, 2 runs (16 atoms, spin-polarised, light settings): 14 s (200 k-points) and 24 s (288 k-points) on 16 vCPUs.", "r²SCAN relaxation (8 atoms, 400 k-points, 6 steps): 19 s on 4 vCPUs (Intel Xeon).", "r²SCAN single point with band energies (8 atoms, 400 k-points, bands at 184 k-points): 16 s on 4 vCPUs (AMD EPYC).", "Together these used 31 vCPU-minutes."]}}